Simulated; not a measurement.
{"film": "amorphous In–Zn oxide (In:Zn = 1:3)", "defect": "one N in place of an O", "series": "N atoms in place of O in amorphous In–Zn oxide (In:Zn = 1:3), from site to site", "method": "Plane-wave PAW DFT in our DFT code, at the one k-point (¼, ¼, ¼) and at the film's own fixed lattice. r²SCAN found the structures, with the middle of a smooth cutoff at 330 eV in the searches and then at 540 eV. HSE06, DD-PBE0 and HISS are single points at those structures, at 510 eV. DD-PBE0 has 1/ε∞ = 0.252 of exact exchange, by the film's calculated ε∞, and HISS is a double range-separated hybrid. An even number of electrons was relaxed without spin, and then tested for a lower magnetic state in r²SCAN, but not in the hybrids. \"HSE06, relaxed\" is no single point, but has each structure converged again in HSE06. At each charge DFT relaxed starting structures about the site. Where a first round of those gave a form of the wanted sort, with an even number of electrons, a learned potential proposed more. The lowest form of that sort was taken, which needn't be the lowest in the cell. Where hops were searched, it then settled, step by step, into any lower minimum that it reaches with its charge kept, either over less than 0.2 eV or, if that minimum is no hop away, by a way no higher than its lowest hop. The film wasn't annealed about it. At −1 it's the ion N³⁻ at the chosen O's site, or within 2.5 Å of it. At 0 that N has one hole, and at +1 it's bonded to a neighbouring O, wherever the two then lie. A lone N with two holes, or one that is bonded to several O, wasn't searched. A single hole counts as trapped if two atoms have at least 0.45 of its spin in r²SCAN, by Hirshfeld's moments. r²SCAN tends to spread a hole, and to distort the film too little about it. It may find none where a hybrid would, and the hybrids' single points may bind one too weakly. That, or a missed form, would make the correlation energy U too low. A formation energy has the Fermi level at the same method's conduction edge, counts N from ½N₂ and O from ½O₂ at rest, and has Kumagai and Oba's correction for a charge's images. A level (q/q′) is the Fermi level at which those charges' lowest forms tie. Unless they say otherwise, levels are counted from the same method's conduction edge in the perfect cell, with its atoms at rest, so a positive one is in the band. The valence edge is that cell's highest filled level, and a level under it means that the holes would rather be in the band. Two charges' forms may lie at different places, and what is calculated from both then includes the energy of that move. The edges are from a 2×2×2 mesh through Γ. Electrons that spread over more than a quarter of the atoms are the band's, and give no value. Atoms' charges and spins, lengths and harmonic wavenumbers are r²SCAN's, the last with all but the defect's own atoms held. A free energy adds the ideal gases, those atoms' modes and an O₂'s spin states, less the chosen O's three modes for each O of the film that those atoms include or replace, and no other change in the film's vibrations or edges. To see whether the glass itself had relaxed, each of r²SCAN's forms was undone and relaxed, which can miss a gain. A form one hop away wasn't, and may include one. It's the end of a hop that was recorded, and others may end lower. In, Ga and Zn count as bonded to O, F or N within 2.65, 2.35 and 2.5 Å, and to Cl within 0.35 more. Two anions are bonded within 2.1 Å, or 2.3 with Cl. A metal's count of O leaves out an added O₂. Its bond to O is broken or made if it passes that length by 0.15 Å on both sides. Coordinates are in Å from the middle of the defect's anions, or from the O that has most of a lone hole, as are a form's distances to the chosen site and to other forms. The film's change leaves out any atom that is added or taken out, with its bonds.", "film's_making": "The film is modelled by 7 cubic, periodic and stoichiometric cells of 153 atoms, with no surface and no hydrogen of their own. A learned potential cooled each from a melt, at 30 K/ps from 1,900 to 700 K, at no pressure. Most compositions were cooled more slowly, but those like this one then tend to crystallise. 3 more of this film's cells were dropped for beginning to crystallise. r²SCAN relaxed the cells to zero pressure, though a cube keeps a shear stress of about 1 GPa, and aged them: it put a vacancy (neutral, and +2) or a proton at each O, or a hydride beside each metal atom, relaxed, undid that and relaxed again, and kept any form that was over 0.04 eV lower with no O–O or metal–metal bond. A wider search can still find lower ones. A sputtered or ALD film isn't made so, and its structure may differ.", "known_errors": "At 30 sites of ten such defects in three compositions, r²SCAN's search was repeated with up to twice the starts and other random shakes. Of their 55 forms, 51 kept their energy within 0.05 eV. The other four differed by 0.3 to 0.5 eV (20 to 35% of r²SCAN's mean gap), two each way, so a search can miss a lower form. In cells four times as large, relaxed again in r²SCAN at the lower cutoff and with no new search, 55 formation energies moved by 0.13 eV, and 39 levels by 0.12 (root mean squares; both about 9% of that gap). Those of charged added O, of two holes and of two trapped electrons moved by up to 0.5. At the same structures, 16 r²SCAN levels differed in VASP by 0.04 eV, and 47 formation energies by 0.08 (root mean squares; 3 and 6% of that gap). From each method's conduction edge, 27 two-electron levels of added O, and of N, F or Cl in an O's place, lay on average 0.60 eV higher in r²SCAN than in the RPA with G₀W₀'s edge, and 0.42 higher in HSE06 (20 and 14% of G₀W₀'s gap). DD-PBE0's and HISS's differed from the RPA's by 2 and 4% of it (root mean squares).", "lab_check": "No energy or level of this defect in an amorphous film was compared with a measurement, so those and their trends with composition are unchecked. In crystals, the enthalpies of making Zn₃N₂, GaN and InN from their metals' oxides and N₂, with O₂ given off, were compared with measured ones, at 298 K and with r²SCAN's harmonic modes. HSE06's were 8% too low (0.39 eV for each N; a root mean square), which misses our bar of 0.2 eV, DD-PBE0's 8%, r²SCAN's 6% and HISS's 3%. HSE06's changes between metals were off by 22% of the measured changes, within our bar of 50%. In crystalline ZnO, the (0/−1) level's depth under the conduction edge was compared with a measured optical threshold. HSE06's was 45% too shallow (0.95 eV), which misses our bar of 0.3 eV, r²SCAN's 72%, DD-PBE0's 30% and HISS's 27%, though a threshold can overstate a level's depth. There HSE06 puts most of the neutral form's hole on N, as is observed. The level's change between oxides is unchecked. HSE06's gap of amorphous InGaZnO₄ is 21% under measured ones, and DD-PBE0's and HISS's are 8 to 9% over.", "cell": {"atoms": "In18 Zn54 O81", "side_Å": 12.27, "film's_density_g/cm³": 6.03}, "site": "cell 2, site 130 (InZn3), an O that was chosen at random, apart from its cell's others", "that_O_in_the_perfect_film": {"its_metals_(and_how_many_O_each_has)": "Zn at 1.95 Å (5 O), Zn at 2.00 Å (5 O), Zn at 2.03 Å (4 O), In at 2.05 Å (5 O)", "Bader_charge_e": -1.26, "electron's_potential_energy_over_the_mean_at_O_eV": -0.43, "atoms_within_3.5_Å_of_it_xyz": "O 0.00 0.00 0.00; Zn 0.08 0.60 1.86; Zn -1.81 0.36 -0.78; Zn -0.31 -2.00 0.08; In 1.70 0.34 -1.10; O -2.01 -1.66 -0.99; O -2.33 0.54 1.60; O 0.93 -1.53 -2.39; O -0.80 -2.07 2.01; O -0.40 2.59 1.55; O 2.08 0.04 2.25; O -1.22 0.59 -2.79; Zn -0.99 -1.57 -2.71; O 3.12 -1.05 -0.53; O 2.87 1.97 -0.28; Zn 2.85 -1.54 1.31"}, "cell's_gap_eV": {"r²SCAN": 0.87, "HSE06": 1.97, "DD-PBE0": 2.68, "HISS": 2.86, "HSE06, relaxed": 2.02}, "calculated_static_permittivity_in_the_correction": 13.3, "charges": [{"charge": "+1", "starting_structures": "33, of which 1 shared their charge with a band, or had no bond to hold it", "it_is": "N bonded to an O", "bonds": ["O–N at 1.541 Å"], "its_anions": [{"atom": "O", "its_metals_(and_how_many_O_each_has)": "Zn at 2.03 Å (4 O), Zn at 2.07 Å (4 O)", "Bader_charge_e": -0.86}, {"atom": "N", "its_metals_(and_how_many_O_each_has)": "Zn at 1.91 Å (3 O), Zn at 2.05 Å (3 O), In at 2.11 Å (4 O)", "Bader_charge_e": -0.88}], "from_the_chosen_site_Å": 1.95, "film's_change": {"furthest_move": "O by 0.61 Å", "move_over_0.5_Å": "1 O", "bonds_broken": "1 In–O"}, "atoms_within_3.5_Å_xyz": "O 0.61 0.03 0.46; N -0.61 -0.03 -0.46; Zn -1.86 0.90 0.64; Zn 1.53 -1.65 -0.19; In 0.28 0.48 -2.30; Zn 1.60 1.85 0.36; Zn -1.60 -1.77 -0.91; O 1.82 -0.88 -1.95; O 1.48 2.20 -1.58; O -2.44 -1.93 0.89; O -1.51 1.34 2.59; O 1.05 -2.89 1.27", "its_own_atoms'_wavenumbers_cm⁻¹": [716, 668, 506, 402, 309, 249], "formation_energy_eV": {"r²SCAN": 5.24, "HSE06": 5.35, "DD-PBE0": 5.68, "HISS": 5.97, "HSE06, relaxed": 5.37}, "of_which_the_images'_correction_in_r²SCAN_eV": 0.1, "to_add_for_a_free_energy_eV": {"against": "1 bar of N₂ and 0.2 bar of O₂", "100 °C": -0.08}}, {"charge": "0", "starting_structures": "7, of which 1 shared their charge with a band, or had no bond to hold it", "its_anions": [{"atom": "N", "its_metals_(and_how_many_O_each_has)": "Zn at 1.95 Å (3 O), Zn at 1.97 Å (4 O), Zn at 2.01 Å (3 O), In at 2.07 Å (4 O)", "Bader_charge_e": -1.26, "spin": 0.45}], "atoms_with_at_least_0.1_of_the_hole's_spin": [{"atom": "N", "its_metals_(and_how_many_O_each_has)": "Zn at 1.95 Å (3 O), Zn at 1.97 Å (4 O), Zn at 2.01 Å (3 O), In at 2.07 Å (4 O)", "Bader_charge_e": -1.26, "spin": 0.45, "is_the_defect's_own_atom": true}, {"atom": "Zn", "Bader_charge_e": 1.34, "spin": 0.1, "from_the_first_Å": 1.97, "is_the_defect's_own_atom": false}], "from_the_chosen_site_Å": 0.07, "film's_change": {"furthest_move": "Zn by 0.13 Å"}, "atoms_within_3.5_Å_xyz": "N 0.00 0.00 0.00; Zn -1.71 0.38 -0.84; Zn 0.02 0.55 1.90; Zn -0.27 -1.99 0.15; In 1.75 0.36 -1.03; O -1.97 -1.69 -0.97; O -2.27 0.51 1.76; O 0.95 -1.59 -2.37; O 2.03 0.02 2.24; O -0.37 2.55 1.60; O -0.81 -2.14 2.08; O -1.20 0.54 -2.82; Zn -0.95 -1.63 -2.69; O 3.18 -1.06 -0.50; Zn 2.81 -1.57 1.31", "formation_energy_eV": {"r²SCAN": 4.58, "HSE06": 4.86, "DD-PBE0": 4.88, "HISS": 5.07, "HSE06, relaxed": 4.83}}, {"charge": "−1", "starting_structures": "25", "it_is": "a nitride ion", "its_anions": [{"atom": "N", "its_metals_(and_how_many_O_each_has)": "Zn at 1.89 Å (3 O), Zn at 1.94 Å (3 O), Zn at 1.96 Å (3 O), In at 2.04 Å (4 O)", "Bader_charge_e": -1.47}], "from_the_chosen_site_Å": 0.07, "film's_change": {"furthest_move": "Zn by 0.31 Å", "bonds_broken": "1 Zn–O"}, "atoms_within_3.5_Å_xyz": "N 0.00 0.00 0.00; Zn -0.15 0.64 1.77; Zn -1.68 0.35 -0.91; Zn -0.23 -1.95 0.08; In 1.72 0.34 -1.04; O -2.00 -1.76 -1.06; O -2.36 0.53 1.72; O -0.85 -2.16 2.01; O 0.96 -1.64 -2.50; O -0.49 2.69 1.59; O -1.22 0.53 -2.92; O 2.36 -0.07 2.28; Zn -0.95 -1.63 -2.73; O 3.19 -1.07 -0.60", "its_own_atoms'_wavenumbers_cm⁻¹": [695, 604, 476], "highest_filled_Kohn–Sham_level,_where_it's_over_the_valence_edge_and_lies_at_the_defect,_from_the_conduction_edge_eV": {"HSE06": -1.49, "DD-PBE0": -2.2, "HISS": -2.29, "HSE06, relaxed": -1.56}, "formation_energy_eV": {"r²SCAN": 4.09, "HSE06": 3.88, "DD-PBE0": 3.58, "HISS": 3.6, "HSE06, relaxed": 3.85}, "of_which_the_images'_correction_in_r²SCAN_eV": 0.12, "to_add_for_a_free_energy_eV": {"against": "1 bar of N₂ and 0.2 bar of O₂", "100 °C": -0.05}}], "between_the_charges'_forms_in_r²SCAN_Å": {"+1 and 0": 2.0, "+1 and −1": 2.0, "0 and −1": 0.1}, "levels_from_the_conduction_edge_eV": {"(+1/−1)": {"r²SCAN": -0.57, "HSE06": -0.74, "DD-PBE0": -1.05, "HISS": -1.18, "HSE06, relaxed": -0.76}, "(+1/0)": {"r²SCAN": -0.66, "HSE06": -0.5, "DD-PBE0": -0.81, "HISS": -0.89, "HSE06, relaxed": -0.54}, "(0/−1)": {"r²SCAN": -0.49, "HSE06": -0.97, "DD-PBE0": -1.29, "HISS": -1.47, "HSE06, relaxed": -0.98}}, "those_levels_over_the_valence_edge_eV": {"(+1/−1)": {"r²SCAN": 0.3, "HSE06": 1.24, "DD-PBE0": 1.63, "HISS": 1.68, "HSE06, relaxed": 1.26}, "(+1/0)": {"r²SCAN": 0.21, "HSE06": 1.48, "DD-PBE0": 1.87, "HISS": 1.97, "HSE06, relaxed": 1.48}, "(0/−1)": {"r²SCAN": 0.38, "HSE06": 1.0, "DD-PBE0": 1.38, "HISS": 1.39, "HSE06, relaxed": 1.04}}, "correlation_energy_U,_the_second_electron's_level_less_the_first's_eV": {"r²SCAN": 0.17, "HSE06": -0.48, "DD-PBE0": -0.49, "HISS": -0.58, "HSE06, relaxed": -0.44}, "stablest_of_these_charges_at_the_conduction_edge,_before_any_hop": {"r²SCAN": "−1", "HSE06": "−1", "DD-PBE0": "−1", "HISS": "−1", "HSE06, relaxed": "−1"}, "those_methods_agree_on_it": true, "formation_energy_of_this_site's_bare_vacancy,_before_any_settling_elsewhere,_by_charge_eV": {"+2": {"r²SCAN": 3.33, "HSE06": 3.54, "DD-PBE0": 4.17, "HISS": 4.52, "HSE06, relaxed": 3.58}, "0": {"r²SCAN": 3.35, "HSE06": 3.09, "DD-PBE0": 3.12, "HISS": 3.6, "HSE06, relaxed": 3.1}}, "energy_of_filling_it_from_½N₂,_with_electrons_at_the_conduction_edge_eV": {"from charge 0 to −1": {"r²SCAN": 0.75, "HSE06": 0.79, "DD-PBE0": 0.47, "HISS": 0.0, "HSE06, relaxed": 0.76}, "from charge +2 to −1": {"r²SCAN": 0.76, "HSE06": 0.35, "DD-PBE0": -0.59, "HISS": -0.91, "HSE06, relaxed": 0.27}}, "note_on_the_runs": "A run of rough relaxations has up to four, with the time of all and the steps of the longest.", "run_times": ["rough r²SCAN relaxations of a search, in our DFT code, 26 runs (153 atoms): 63 to 1,289 s each on 4 vCPUs (AMD EPYC, Intel Xeon).", "relaxations with a learned potential, and not DFT, 2 runs (153 atoms): 6 s each on one shared H100.", "r²SCAN relaxation and single point, in our DFT code, 5 runs (153 atoms): 159 to 462 s each on 8 vCPUs (AMD EPYC, Intel Xeon).", "single points in HSE06, DD-PBE0, HISS, with the search for lower states, in our DFT code, 3 runs (153 atoms): 40 to 97 s each on one H100.", "HSE06 relaxation and single point, in our DFT code, 3 runs (153 atoms): 38 to 56 s each on one H100.", "r²SCAN force constants by finite differences, in our DFT code, 3 runs (153 atoms): 162 to 798 s each on 8 vCPUs (AMD EPYC, Intel Xeon).", "the molecule N₂ in each method, with its modes, in our DFT code (2 atoms): 166 s on 8 vCPUs (AMD EPYC).", "the molecule O₂ in each method, in our DFT code (2 atoms): 72 s on one H200.", "rough r²SCAN relaxations of a search, in our DFT code (153 atoms): 42 s on 8 vCPUs (AMD EPYC).", "r²SCAN relaxation and single point, in our DFT code (153 atoms): 11 s on one H200.", "single points in HSE06, DD-PBE0, HISS, with the search for lower states, in our DFT code (153 atoms): 33 s on one H200.", "HSE06 relaxation and single point, in our DFT code (153 atoms): 19 s on one H200.", "single points in r²SCAN, HSE06, DD-PBE0, HISS, with the search for lower states, in our DFT code (153 atoms): 89 s on one H200.", "single points in HSE06, with the search for lower states, in our DFT code (153 atoms): 28 s on one H200."]}